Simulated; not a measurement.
{"formula": "CaAu3Si2", "space_group": "C2/m", "property": "plasma frequency and Fermi velocity", "method": {"name": "r²SCAN", "program": "The DFT code and BoltzTraP2 26.3.1", "known_error": "In our tests on 28 metals, its plasma frequencies missed the measured ones by 13% in the median and were mostly too high, most of all in the magnets Fe and FeSn, at 1.7 and 2.6 times the measured."}, "notes": ["BoltzTraP2 interpolated the bands from 1938 irreducible k-points. The sums over the Fermi surface are at 300 K, without spin–orbit coupling. The plasma frequency is Drude's, unscreened. All electrons are taken to have one mean free path λ, which isn't calculated. Correlations that make electrons heavier are left out."], "values": {"plasma_frequency_eV": 4.25, "rms_fermi_velocity_1e5_m_per_s": 6.23, "resistivity_times_mean_free_path_1e-16_ohm_m2": 18.3, "lowest_plasma_frequency_eV": 3.0, "highest_plasma_frequency_eV": 5.32, "resistivity_times_mean_free_path_along_best_axis_1e-16_ohm_m2": 12.8, "resistivity_times_mean_free_path_along_worst_axis_1e-16_ohm_m2": 30.1}, "structure": {"cell": {"a": 15.899, "b": 4.227, "c": 7.575, "beta": 114.35}, "sites": [["Ca", "4i", 0.1546, 0, 0.0743], ["Au", "4i", 0.038, 0, 0.3496], ["Au", "4i", 0.3194, 0, 0.6114], ["Au", "4i", 0.3784, 0, 0.2584], ["Si", "4i", 0.1808, 0, 0.665], ["Si", "4i", 0.4883, 0, 0.8385]], "relaxed_in": "r²SCAN", "starting_structure": "a calculated one from the Alexandria database"}, "ground_state": {"method": "r²SCAN", "program": "dft", "energy_above_hull_meV_per_atom": 52, "magnetic_order": "none"}, "notes_on_the_results": {"notes": ["The plasma frequency is 5.32 eV along b, 4.12 at 10° from a and 3.00 at 10° from the normal to the ab plane, with a root mean square of 4.25. On their own k-mesh, these sums have 0.34 states per eV and atom at the Fermi level.", "The resistivity times λ is 12.8 × 10⁻¹⁶ Ω m² along b, 19.0 at 10° from a and 30.1 at 10° from the normal to the ab plane, with a harmonic mean of 18.3."]}, "run_times": {"this_property": ["r²SCAN single point with band energies, 8 runs (12 atoms, 200 k-points): from 14 s (bands at 112 k-points) to 37 s (bands at 969 k-points) on 16 vCPUs (AMD EPYC), summing to 3.0 min.", "BoltzTraP2, band interpolation and Boltzmann transport, 4 runs (12 atoms): from 6 s (6 bands, 112 irreducible k-points) to 27 s (7 bands, 1,938 irreducible k-points) on 4 vCPUs (Intel Xeon), summing to 49 s.", "Together these used 51 vCPU-minutes."]}}